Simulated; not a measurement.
{"formula": "Co2Ni5Pd4", "space_group": "C2/m", "property": "magnetic ground state among collinear orders", "method": {"name": "r²SCAN", "program": "dft", "known_error": "On metals of V to Ni other than oxides and halides in our tests, it told rightly whether a magnet has a net moment or is an antiferromagnet in 82 of 96, made strong magnets' net moments 14% too large on average, and gave moments to 13 of 22 that have no magnetic order. Its competing phases and elements may have used any of our builds. Put on one zero, their energies agreed within 0.13 meV per atom in nine of ten, but about one magnetic run in fifty ended in another state."}, "notes": ["The moments are spins alone, and a site's is that within a sphere whose radius is about 0.4 of its atom's shortest bond.", "A label such as Ni1 counts that element's sites, in the structure's order.", "Moments that are too large can reverse the polarisation's sign, as they do in iron.", "r²SCAN puts the magnetic metals Cr, Fe and Co too low in energy beside many of their compounds, so one that has been made can seem unstable, most of all where that element is among its competing phases.", "In our tests r²SCAN made most magnetic metals' net moments too large, a few by over half. A weak moment can be several times too large, and even a large one may not be real."], "caution": "Some of these results are doubtful; see the notes after them.", "structure": {"cell": {"a": 13.089, "b": 3.686, "c": 5.84, "beta": 105.86}, "sites": [["Co", "4i", 0.0836, 0, 0.4486], ["Ni", "2a", 0, 0, 0], ["Ni", "4i", 0.2736, 0, 0.376], ["Ni", "4i", 0.4546, 0, 0.2923], ["Pd", "4i", 0.177, 0, 0.8901], ["Pd", "4i", 0.3709, 0, 0.8142]], "relaxed_in": "r²SCAN", "starting_structure": "a calculated one from the Alexandria database"}, "values": {"magnetic_order": "ferromagnetic", "kind_of_order_is_decided_in_this_method": true, "net_moment_μB_per_formula_unit": 9.13, "magnetisation_T": 0.79, "site_moments_μB": {"Co": 2.15, "Ni1": 0.9, "Ni2": 0.88, "Ni3": 0.9, "Pd1": 0.26, "Pd2": 0.28}, "spin_polarisation_at_fermi_level_percent": -70, "list_of_orders": [{"order": "parallel spins", "energy_meV_per_magnetic_atom": 0}, {"order": "spins opposed in none of the Ni3–Ni3 pairs at 2.39 Å, none of the Co–Co pairs at 2.42 Å, all of the Ni2–Ni2 pairs at 2.52 Å and none of the Ni2–Ni3 pairs at 2.55 Å", "energy_meV_per_magnetic_atom": 56}, {"order": "spins opposed in half of the Ni3–Ni3 pairs at 2.39 Å, none of the Co–Co pairs at 2.42 Å, 1/4 of the Ni2–Ni2 pairs at 2.52 Å and none of the Ni2–Ni3 pairs at 2.55 Å (0.3 to 0.9 μB on Ni)", "energy_meV_per_magnetic_atom": 91}, {"order": "spins opposed in all of the Ni3–Ni3 pairs at 2.39 Å, all of the Co–Co pairs at 2.42 Å, none of the Ni2–Ni2 pairs at 2.52 Å and all of the Ni2–Ni3 pairs at 2.55 Å", "energy_meV_per_magnetic_atom": 108}]}, "ground_state": {"method": "r²SCAN", "program": "dft", "energy_above_hull_meV_per_atom": 48}, "notes_on_the_results": {"notes": ["By their coarse meshes of k-points, the list's energies can be several meV off.", "The polarisation is averaged over about 0.1 eV, and is negative since it favours the minority spin.", "This is the lowest state found from 37 collinear starts. The list's distances and energies, per Co or Ni atom, are from rougher runs with fewer k-points, on the structure relaxed from parallel spins. With the two compared states relaxed and with the full k-points, the best other state lies 53 meV per Co or Ni atom higher. The list leaves out further states, from +105 up."]}}